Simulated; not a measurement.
{"title": "First ligand exchange, on amorphous SiO₂ with 4.1 OH per nm²: SiH₂(NHtBu)₂ binds at O–H and loses NHtBu as tBuNH₂", "sort": "first ligand exchange", "process": "Steps of this sort occur in a precursor's half-cycle of atomic layer deposition. These molecules and this surface are one of many combinations that were calculated for comparison, and need not be a working process.", "equation": "O–H* + SiH₂(NHtBu)₂ → O–SiH₂(NHtBu)* + tBuNH₂", "notation": "A star marks what is bound to the surface. NHtBu is tert-butylamido.", "surface": "amorphous SiO₂ with 4.1 OH per nm²", "molecules": ["SiH₂(NHtBu)₂, bis(tert-butylamino)silane (BTBAS)", "tBuNH₂, tert-butylamine"], "series": [{"series": "on several surfaces: SiH₂(NHtBu)₂ binds at X–H and loses NHtBu as tBuNH₂", "what_changes": "the surface", "here": "amorphous SiO₂ with 4.1 OH per nm²"}, {"series": "on amorphous SiO₂ with 4.1 OH per nm²: SiH₂L₂ binds at O–H and loses L as HL", "what_changes": "the ligand L", "here": "NHtBu"}, {"series": "on amorphous SiO₂ with 4.1 OH per nm²: SiH₂(NHtBu)₂ binds at O–H and loses L as HL", "what_changes": "which ligand L reacts", "here": "NHtBu"}, {"series": "on amorphous SiO₂ with 4.1 OH per nm²: SiH₂(NHtBu)₂ loses one NHtBu after another, the first as it arrives from the gas", "what_changes": "the number of ligands already lost", "here": 0}], "method": {"slab": "The slab was cut from a glass that the learned potential PET-MAD-S 1.6 quenched from the melt, and that r²SCAN+rVV10 relaxed to zero stress. Its lower part is held, and the cut bonds there are capped with H or OH. That potential chose which silanols to condense, and annealed the top, and r²SCAN+rVV10 then chose among several forms. This is one patch of 1.5 nm² of one glass, whose sites differ from each other and from other patches'. It has strained small rings, and hollows about 5 Å deep. For this record DFT relaxed all but the 34 held atoms of the slab's 101 (Si₂₉H₁₂O₆₀), in a periodic cell of 12.05 by 12.04 Å at 91° (1.45 nm²) that is 30 Å high.", "dft": "Plane-wave PAW DFT in our DFT code, with a cutoff of 540 eV (around which the plane waves fade out), the Γ point alone, Gaussian smearing of 0.01 eV and a dipole correction. Each gas is one molecule in a box, at the same cutoff. Structures were converged on r²SCAN+rVV10's own forces, to 0.03 eV/Å unless a doubt says otherwise, by our optimiser, in which a learned potential only chooses the next point. Each energy is then a single point with a search for lower electronic states, magnetic ones included. The values in HSE06-D3(BJ), rev-vdW-DF2, RPBE and ωB97M-V are such single points on r²SCAN+rVV10's structures, and not those methods' own minima or saddles. RPBE has no dispersion term, so can put a state that dispersion binds, as it does a large adsorbed molecule, far too high.", "search": "Paths were searched with the potential PET-MAD (PET-MAD-S 1.6, learned from r²SCAN without spin), with D3(BJ) added. From 14 choices of reacting atoms it relaxed 224 poses with the bonds half made, tried to climb from 33 of them to saddles, and drove the bonds from 20 other starts, and found 22 paths, repeats included. The choices were of these sorts: at an OH bonded to one Si, with that group's own hydrogen; at an OH bonded to one Si, whose proton is passed on by an OH bonded to one Si. A second learned potential made 184 further searches for saddles and relaxed 200 poses of the adsorbed gas. The path that is given began as the second potential's proposal. 8 of the lowest paths were then tried in DFT. The record gives one that runs downhill from the gas if there is one, and otherwise the lowest, preferring those without side reactions. Each saddle has a negative curvature in DFT, and was followed down on both sides. A lower path, or another reaction altogether, may exist. Any barrier between the gas and the path's start wasn't searched for in DFT.", "clusters": "A value “on a cluster” is the slab's in ωB97M-V, plus the named method's less ωB97M-V's on C8H26N2OSi2, which is cut from each structure around the reacting atoms, with H on its 3 cut bonds. A gas is its own cluster. Those runs are our DFT code's, all-electron and scalar-relativistic, with the functionals in x2c-TZVPPall with added diffuse functions, and with no counterpoise correction. CCSD(T) is on restricted Hartree–Fock orbitals, with a frozen core and frozen natural orbitals, in x2c-TZVPPall, and MP2 adds the step to x2c-QZVPPall with diffuse functions, without extrapolating. Whatever the cluster leaves out, such as most of a molecule's binding by dispersion, stays the hybrid's. As a test of the cut, the change from r²SCAN+rVV10 to ωB97M-V in the barrier differs by 0.01 eV between cluster and slab, or 2% of that value.", "zero_point_terms": "They are harmonic, from the vibrations of 11 atoms at and around the reacting bonds, with all the others held. Each is for r²SCAN+rVV10's own states, and needn't suit a method whose value is between others. None is given for a value whose free molecule isn't wholly among those atoms.", "warnings": "The optimiser's points go through the program's interface for dynamics, which can warn of a trajectory's energy whenever the search jumps to an unrelated structure. A real change of electronic state at a given structure shows against its single point, and is then listed as a doubt."}, "known_errors": ["This sort of step missed our check against measurements. Against 4 measured apparent activation energies, of silanes with silica's OH and of water with Al–CH₃, with zero-point terms added, r²SCAN+rVV10 was off by 0.27 eV on average (31% of their mean size), and too low in 2. On the same structures the error was 0.26 eV (30%) in HSE06-D3(BJ), 0.28 eV (33%) in rev-vdW-DF2, 0.48 eV (56%) in RPBE. Of 5 differences over 0.3 eV between those cases, r²SCAN+rVV10 had the right sign in 3, and was off by 0.45 eV (55%) on average. One reference was measured in supercritical CO₂, and one is our slope through two measured rates. No barrier of a metal precursor, or on a nitride, was checked. As a rough test of energies, one molecule's ligand exchanges in r²SCAN+rVV10 released this share of a whole cycle's measured heat, which includes the film's condensation: 72% for Al₂O₃.", "In 97 random steps of this kind, searched with one potential, a second search with twice the tries found a path more than 0.1 eV lower, or one with no barrier, in 16, where barriers averaged 0.9 eV. Three slower ones hadn't ended, and neither search can find a mechanism that wasn't among its routes.", "On our structures, mostly of non-metals, VASP's single points repeated 133 of r²SCAN+rVV10's barriers to 0.008 eV on average (1% of their mean size), and 159 reaction energies to 0.012 eV (1%). A finer k-mesh moved such values by under 0.01 eV on average (under 1%), and by 0.17 eV at most.", "Energies are electronic ones, extrapolated to no smearing, with no zero-point, thermal or entropy terms and no spin–orbit coupling. They hold for this slab and coverage, and the slab's size wasn't varied for this case."], "reacting_bonds": {"site_and_mechanism": "at an OH bonded to one Si, with that group's own hydrogen", "bonds_to_form": ["H101–N109", "Si102–O100"], "bonds_to_break": ["O100–H101"], "bonds_free_to_break_or_stay": ["Si102–N109"]}, "outcome": "Two saddles were found on the path. The path's largest rise is from the path's end to the products apart.", "values": [{"quantity": "barrier", "definition": "The energy of saddle 2 less that of the adsorbed complex. It's the path's largest rise from a minimum to a later saddle. The path itself starts 0.25 eV above the latter, and no barrier between those two was calculated. In RPBE and ωB97M-V, another of the path's saddles or minima gives a larger value, which is the one given.", "eV": {"r²SCAN+rVV10": 0.38, "CCSD(T) on a cluster": 0.45, "HSE06-D3(BJ)": 0.44, "rev-vdW-DF2": 0.3, "RPBE": 0.33, "ωB97M-V": 0.44}, "agreement": "The slab's 4 methods with dispersion span 0.14 eV, or 37% of r²SCAN+rVV10's value.", "zero_point_term_to_add_eV": {"r²SCAN+rVV10": 0.05}}, {"quantity": "saddle's energy from the gas", "definition": "The energy of saddle 2 less that of the reactants apart. It's negative where the saddle lies below the gas's level. In ωB97M-V, another of the path's saddles or minima gives a larger value, which is the one given.", "eV": {"r²SCAN+rVV10": -0.85, "CCSD(T) on a cluster": -0.82, "HSE06-D3(BJ)": -0.93, "rev-vdW-DF2": -0.86, "RPBE": 0.19, "ωB97M-V": -0.82}, "agreement": "The slab's 4 methods with dispersion agree on the sign, and span 0.11 eV, or 13% of r²SCAN+rVV10's value. RPBE, without dispersion, has the opposite sign to r²SCAN+rVV10."}, {"quantity": "reverse barrier", "definition": "The energy of saddle 2 less that of the path's end. It's the largest such rise on the way back from the path's end. In ωB97M-V, another of the path's saddles or minima gives a larger value, which is the one given.", "eV": {"r²SCAN+rVV10": 0.59, "CCSD(T) on a cluster": 0.69, "HSE06-D3(BJ)": 0.59, "rev-vdW-DF2": 0.47, "RPBE": 0.49, "ωB97M-V": 0.68}, "agreement": "The slab's 4 methods with dispersion span 0.21 eV, or 36% of r²SCAN+rVV10's value.", "zero_point_term_to_add_eV": {"r²SCAN+rVV10": 0.0}}, {"quantity": "largest rise", "definition": "Each method's own largest rise from one state to a later one, between the reactants and the products, among the states that it calculated. In r²SCAN+rVV10 it's from the path's end to the products apart.", "eV": {"r²SCAN+rVV10": 0.54, "CCSD(T) on a cluster": 0.58, "HSE06-D3(BJ)": 0.59, "rev-vdW-DF2": 0.48, "RPBE": 0.33, "ωB97M-V": 0.61}, "agreement": "The slab's 4 methods with dispersion span 0.13 eV, or 24% of r²SCAN+rVV10's value."}, {"quantity": "adsorption energy", "definition": "The energy of the adsorbed complex less that of the reactants apart. It's negative where the gas binds, before it reacts. Only places near the reacting sites were searched.", "eV": {"r²SCAN+rVV10": -1.23, "CCSD(T) on a cluster": -1.27, "HSE06-D3(BJ)": -1.38, "rev-vdW-DF2": -1.16, "RPBE": 0.27, "ωB97M-V": -1.26}, "agreement": "The slab's 4 methods with dispersion agree on the sign, and span 0.22 eV, or 18% of r²SCAN+rVV10's value. RPBE, without dispersion, has the opposite sign to r²SCAN+rVV10."}, {"quantity": "reaction energy", "definition": "The energy of the products apart less that of the reactants apart. It's negative where the step releases energy. The surface after was relaxed from this path's end, and may not be in its lowest form.", "eV": {"r²SCAN+rVV10": -0.9, "CCSD(T) on a cluster": -0.93, "HSE06-D3(BJ)": -0.94, "rev-vdW-DF2": -0.85, "RPBE": -0.69, "ωB97M-V": -0.9}, "agreement": "The slab's 4 methods with dispersion agree on the sign, and span 0.09 eV, or 10% of r²SCAN+rVV10's value. RPBE, without dispersion, has the same sign as r²SCAN+rVV10."}, {"quantity": "reaction energy to the lowest product found", "definition": "The same equation's energy, to the lowest product of a separate search over sites and conformers, which a learned potential proposed and DFT relaxed. No path to that product was calculated. This case's series take this value. Its route or site, before it relaxed: at an OH bonded to one Si, with that group's own hydrogen. In it O92 is bonded to Si71 and Si102; Si102 is bonded to H104, H103, O92 and N124.", "eV": {"r²SCAN+rVV10": -1.37, "HSE06-D3(BJ)": -1.42, "rev-vdW-DF2": -1.32, "RPBE": -0.79, "ωB97M-V": -1.33}, "agreement": "The slab's 4 methods with dispersion agree on the sign, and span 0.10 eV, or 7% of r²SCAN+rVV10's value. RPBE, without dispersion, has the same sign as r²SCAN+rVV10."}, {"quantity": "reaction energy before anything leaves", "definition": "The energy of the path's end less that of the reactants apart.", "eV": {"r²SCAN+rVV10": -1.44, "CCSD(T) on a cluster": -1.51, "HSE06-D3(BJ)": -1.53, "rev-vdW-DF2": -1.33, "RPBE": -0.3, "ωB97M-V": -1.5}, "agreement": "The slab's 4 methods with dispersion agree on the sign, and span 0.20 eV, or 14% of r²SCAN+rVV10's value. RPBE, without dispersion, has the same sign as r²SCAN+rVV10."}, {"quantity": "desorption energy of what leaves", "definition": "The energy of the products apart less that of the path's end. It includes the surface's relaxation afterwards, and no barrier to it was searched for.", "eV": {"r²SCAN+rVV10": 0.54, "CCSD(T) on a cluster": 0.58, "HSE06-D3(BJ)": 0.59, "rev-vdW-DF2": 0.48, "RPBE": -0.38, "ωB97M-V": 0.61}, "agreement": "The slab's 4 methods with dispersion agree on the sign, and span 0.13 eV, or 24% of r²SCAN+rVV10's value. RPBE, without dispersion, has the opposite sign to r²SCAN+rVV10."}], "notes": ["Where two minima follow each other on the path, the saddle between them wasn't located. They can differ in conformation or in bonding.", "No rate is given, since the barrier or the vibrations that were calculated don't support one."], "states": {"about": "All of these are r²SCAN+rVV10's, unless a key names another method. An atom's number is its place in the cell, and a bonded neighbour is any atom within about 1.3 times the sum of the covalent radii, which at a saddle can be a mere contact. Energies count from the surface before the step, with any arriving gas far away. An imaginary wavenumber is from DFT's curvature along a direction that the optimiser's model gave, so its size is a lower limit. Stiff vibrations are the harmonic ones above 1300 cm⁻¹, of the atoms around the reacting bonds alone. A slab's gap and edges are those of the whole thin slab at its k-points, surface states and underside included, so they aren't the material's own. Where a molecule has no bound empty level, its LUMO is a state of its box. The dipole is the whole cell's, and is positive where its positive end is on top.", "in_order": [{"state": "the surface before the step", "is": "a minimum", "lengths_Å": {"O100–H101": 0.96}, "stiff_vibrations_per_cm": [3866], "bonded_neighbours_Å": {"O100": "H101 0.96, Si79 1.63", "H101": "O100 0.96"}, "bader_charges_e": {"O100": -1.44, "H101": 0.62}, "gap_eV": {"r²SCAN+rVV10": 6.22, "HSE06-D3(BJ)": 7.34}, "band_edges_from_the_vacuum_eV": {"r²SCAN+rVV10": {"highest_filled": -8.15, "lowest_empty": -1.93}, "HSE06-D3(BJ)": {"highest_filled": -9.09, "lowest_empty": -1.75}}, "dipole_e_Å": -0.49}, {"state": "the arriving gas", "is": "a molecule of SiC₈H₂₂N₂", "lengths_Å": {"Si102–N109": 1.71}, "stiff_vibrations_per_cm": [1347, 1386, 2182, 2209, 3548, 3567], "bonded_neighbours_Å": {"Si102": "H103 1.48, H104 1.49, N109 1.71, N124 1.72", "N109": "H119 1.01, C106 1.47, Si102 1.71"}, "bader_charges_e": {"Si102": 3.03, "N109": -1.55}, "homo_lumo_gap_eV": {"r²SCAN+rVV10": 5.14, "HSE06-D3(BJ)": 5.53}}, {"state": "the adsorbed complex", "is": "a minimum off the path, the lowest that was found with the gas whole, which may lie at another site", "energy_eV": -1.23, "lengths_Å": {"Si102–N109": 1.74, "N109–H93": 1.79, "Si102–H93": 2.66}, "stiff_vibrations_per_cm": [1339, 1361, 2160, 2222, 3478, 3513, 3704], "bonded_neighbours_Å": {"H93": "O92 1.00", "Si102": "H103 1.49, H104 1.49, N124 1.71, N109 1.74", "N109": "H119 1.02, C106 1.49, Si102 1.74"}, "bader_charges_e": {"H93": 0.64, "Si102": 3.02, "N109": -1.52, "sum over the atoms from the gas": 0.11}, "gap_eV": {"r²SCAN+rVV10": 4.12, "HSE06-D3(BJ)": 5.01}, "dipole_e_Å": -0.37}, {"state": "the path's start", "is": "a minimum", "energy_eV": -0.98, "lengths_Å": {"H101–N109": 1.64, "Si102–O100": 3.24, "O100–H101": 1.03, "Si102–N109": 1.75}, "stiff_vibrations_per_cm": [1348, 1409, 2203, 2246, 2551, 3420, 3558], "bonded_neighbours_Å": {"O100": "H101 1.03, Si79 1.60", "H101": "O100 1.03", "Si102": "H103 1.48, H104 1.49, N124 1.71, N109 1.75", "N109": "H119 1.02, C106 1.49, Si102 1.75"}, "bader_charges_e": {"O100": -1.53, "H101": 0.64, "Si102": 3.01, "N109": -1.54, "sum over the atoms from the gas": 0.11}, "gap_eV": {"r²SCAN+rVV10": 4.39, "HSE06-D3(BJ)": 5.27}, "dipole_e_Å": 0.01}, {"state": "saddle 1", "is": "a saddle", "energy_eV": -0.93, "lengths_Å": {"H101–N109": 1.25, "Si102–O100": 3.16, "O100–H101": 1.24, "Si102–N109": 1.79}, "angles_deg": {"O100–H101–N109": 169, "Si102–N109–H101": 99, "H101–O100–Si102": 40, "N109–Si102–O100": 52}, "imaginary_wavenumber_per_cm": 449, "stiff_vibrations_per_cm": [1349, 1392, 1486, 1546, 2237, 2274, 3344, 3567], "bonded_neighbours_Å": {"O100": "H101 1.24, Si79 1.58", "H101": "O100 1.24, N109 1.25", "Si102": "H103 1.47, H104 1.48, N124 1.71, N109 1.79", "N109": "H119 1.03, H101 1.25, C106 1.51, Si102 1.79"}, "bader_charges_e": {"O100": -1.55, "H101": 0.59, "Si102": 3.0, "N109": -1.5}, "gap_eV": {"r²SCAN+rVV10": 4.94, "HSE06-D3(BJ)": 5.82}, "dipole_e_Å": 0.33}, {"state": "intermediate 1", "is": "a minimum", "energy_eV": -0.94, "lengths_Å": {"H101–N109": 1.13, "Si102–O100": 3.15, "O100–H101": 1.41, "Si102–N109": 1.81}}, {"state": "saddle 2", "is": "a saddle", "energy_eV": -0.85, "lengths_Å": {"H101–N109": 1.03, "Si102–O100": 2.37, "O100–H101": 1.87, "Si102–N109": 1.88}, "angles_deg": {"O100–H101–N109": 124, "Si102–N109–H101": 98, "H101–O100–Si102": 63, "N109–Si102–O100": 74}, "imaginary_wavenumber_per_cm": 28, "stiff_vibrations_per_cm": [1346, 1356, 1641, 2263, 2307, 3230, 3290, 3565], "bonded_neighbours_Å": {"O100": "Si79 1.58", "H101": "N109 1.03", "Si102": "H103 1.47, H104 1.47, N124 1.72, N109 1.88", "N109": "H119 1.03, H101 1.03, C106 1.52, Si102 1.88"}, "bader_charges_e": {"O100": -1.59, "H101": 0.47, "Si102": 3.0, "N109": -1.37}, "gap_eV": {"r²SCAN+rVV10": 4.49, "HSE06-D3(BJ)": 5.38}, "dipole_e_Å": 0.16}, {"state": "intermediate 2", "is": "a minimum", "energy_eV": -1.32, "lengths_Å": {"H101–N109": 1.02, "Si102–O100": 1.71, "O100–H101": 2.86, "Si102–N109": 2.04}, "stiff_vibrations_per_cm": [1315, 1382, 1628, 1991, 2091, 3379, 3443, 3524], "bonded_neighbours_Å": {"O100": "Si79 1.60, Si102 1.71", "H101": "N109 1.02", "Si102": "H103 1.50, H104 1.53, O100 1.71, N124 1.72, N109 2.04", "N109": "H119 1.02, H101 1.02, C106 1.52, Si102 2.04"}, "bader_charges_e": {"O100": -1.68, "H101": 0.39, "Si102": 3.1, "N109": -1.21}, "gap_eV": {"r²SCAN+rVV10": 4.09, "HSE06-D3(BJ)": 4.98}, "dipole_e_Å": -0.39}, {"state": "the path's end", "is": "a minimum", "energy_eV": -1.44, "lengths_Å": {"H101–N109": 1.02, "Si102–O100": 1.69, "O100–H101": 3.27, "Si102–N109": 2.93}, "stiff_vibrations_per_cm": [1309, 1367, 1650, 2262, 2298, 3446, 3519, 3542], "bonded_neighbours_Å": {"O100": "Si79 1.62, Si102 1.69", "H101": "N109 1.02", "Si102": "H103 1.47, H104 1.47, O100 1.69, N124 1.71", "N109": "H101 1.02, H119 1.02, C106 1.48"}, "bader_charges_e": {"O100": -1.69, "H101": 0.35, "Si102": 3.05, "N109": -1.05}, "gap_eV": {"r²SCAN+rVV10": 4.01, "HSE06-D3(BJ)": 4.94}, "dipole_e_Å": -0.34}, {"state": "the surface after the step", "is": "a minimum", "lengths_Å": {"Si102–O100": 1.67}, "stiff_vibrations_per_cm": [1351, 2214, 2257, 3550], "bonded_neighbours_Å": {"O100": "Si79 1.63, Si102 1.67", "Si102": "H103 1.48, H104 1.48, O100 1.67, N124 1.69"}, "bader_charges_e": {"O100": -1.69, "Si102": 3.06}, "gap_eV": {"r²SCAN+rVV10": 4.78, "HSE06-D3(BJ)": 5.7}, "band_edges_from_the_vacuum_eV": {"r²SCAN+rVV10": {"highest_filled": -6.28, "lowest_empty": -1.5}, "HSE06-D3(BJ)": {"highest_filled": -6.99, "lowest_empty": -1.29}}, "dipole_e_Å": -0.16}, {"state": "the leaving gas", "is": "a molecule of C₄H₁₁N", "lengths_Å": {"H101–N109": 1.02}, "stiff_vibrations_per_cm": [1645, 3459, 3539], "bonded_neighbours_Å": {"H101": "N109 1.02", "N109": "H119 1.02, H101 1.02, C106 1.47"}, "bader_charges_e": {"H101": 0.33, "N109": -1.03}, "homo_lumo_gap_eV": {"r²SCAN+rVV10": 5.49, "HSE06-D3(BJ)": 5.94}}]}, "structures": {"about": "Positions in Å of the reacting groups and the atoms that hold them, with the vacuum along +z. The slab is periodic in its plane, so two bonded atoms may be printed a cell apart. The minima and saddles are r²SCAN+rVV10's.", "the path's start": "Si79 11.20 6.57 14.86; O100 11.06 5.32 15.86; H101 11.71 4.67 16.30; Si102 11.42 3.70 18.64; H103 11.63 5.09 19.10; H104 10.04 3.50 18.11; C105 14.28 3.70 15.69; C106 13.87 3.47 17.14; C107 14.39 4.60 18.02; C108 14.42 2.13 17.62; N109 12.38 3.46 17.19; H110 15.36 3.65 15.58; H111 13.83 2.95 15.04; H112 13.96 4.69 15.36; H113 14.17 4.43 19.07; H114 15.48 4.68 17.92; H115 13.96 5.56 17.72; H116 15.51 2.12 17.56; H117 14.04 1.31 17.00; H118 14.13 1.94 18.66; H119 12.03 2.68 16.63; C120 9.86 1.48 20.99; C121 11.23 1.38 20.32; C122 11.10 0.58 19.03; C123 12.22 0.69 21.25; N124 11.74 2.72 20.01; H125 9.93 2.06 21.92; H126 9.14 1.97 20.33; H127 9.47 0.49 21.25; H128 10.38 1.05 18.35; H129 12.07 0.51 18.53; H130 10.74 -0.43 19.24; H131 12.34 1.27 22.18; H132 13.20 0.60 20.78; H133 11.87 -0.31 21.53; H134 12.02 3.22 20.84", "saddle 1": "Si79 11.20 6.54 14.88; O100 11.11 5.28 15.83; H101 11.75 4.38 16.40; Si102 11.22 3.72 18.57; H103 11.48 5.11 18.99; H104 9.85 3.51 18.05; C105 14.12 3.58 15.61; C106 13.71 3.43 17.07; C107 14.23 4.61 17.88; C108 14.22 2.11 17.63; N109 12.20 3.45 17.10; H110 15.21 3.50 15.51; H111 13.67 2.80 15.00; H112 13.82 4.55 15.23; H113 14.01 4.49 18.95; H114 15.32 4.67 17.77; H115 13.80 5.55 17.54; H116 15.31 2.09 17.59; H117 13.85 1.27 17.03; H118 13.90 1.97 18.67; H119 11.87 2.61 16.60; C120 9.66 1.55 20.94; C121 11.03 1.41 20.27; C122 10.89 0.59 18.99; C123 12.01 0.73 21.22; N124 11.57 2.74 19.93; H125 9.74 2.15 21.85; H126 8.95 2.04 20.27; H127 9.25 0.57 21.22; H128 10.20 1.06 18.29; H129 11.87 0.47 18.51; H130 10.49 -0.40 19.22; H131 12.14 1.31 22.13; H132 12.99 0.61 20.74; H133 11.65 -0.26 21.50; H134 11.93 3.22 20.74", "saddle 2": "Si79 11.19 6.54 14.84; O100 11.17 5.23 15.71; H101 12.47 3.89 15.76; Si102 11.61 4.24 17.82; H103 12.15 5.60 17.99; H104 10.23 3.85 17.49; C105 14.67 2.60 15.37; C106 14.17 3.08 16.73; C107 14.82 4.40 17.10; C108 14.42 2.01 17.78; N109 12.67 3.30 16.59; H110 15.73 2.35 15.43; H111 14.13 1.70 15.06; H112 14.54 3.37 14.61; H113 14.53 4.72 18.11; H114 15.90 4.28 17.09; H115 14.56 5.19 16.40; H116 15.49 1.85 17.87; H117 13.97 1.06 17.48; H118 14.02 2.30 18.75; H119 12.22 2.40 16.38; C120 9.82 2.99 20.60; C121 11.16 2.48 20.06; C122 10.90 1.33 19.09; C123 12.02 1.97 21.22; N124 11.89 3.56 19.38; H125 9.98 3.82 21.30; H126 9.19 3.35 19.79; H127 9.27 2.21 21.13; H128 10.28 1.65 18.25; H129 11.85 0.94 18.70; H130 10.37 0.52 19.59; H131 12.23 2.78 21.92; H132 12.97 1.58 20.85; H133 11.51 1.18 21.77; H134 12.40 4.14 20.03", "the path's end": "Si79 11.19 6.63 14.87; O100 11.15 5.40 15.92; H101 13.69 3.65 14.82; Si102 11.87 5.16 17.43; H103 13.26 5.61 17.39; H104 11.57 3.75 17.74; C105 15.26 1.63 15.74; C106 14.76 2.92 16.39; C107 15.79 4.03 16.21; C108 14.51 2.66 17.88; N109 13.49 3.37 15.77; H110 16.17 1.27 16.22; H111 14.50 0.85 15.81; H112 15.49 1.80 14.69; H113 15.45 4.96 16.67; H114 16.74 3.75 16.66; H115 15.97 4.22 15.15; H116 15.41 2.28 18.36; H117 13.72 1.91 18.01; H118 14.20 3.58 18.39; H119 12.86 2.57 15.70; C120 8.97 7.22 18.61; C121 9.86 6.17 19.28; C122 9.21 4.80 19.17; C123 10.05 6.53 20.75; N124 11.18 6.15 18.64; H125 9.44 8.21 18.65; H126 8.80 6.97 17.56; H127 8.00 7.29 19.11; H128 9.05 4.50 18.13; H129 9.83 4.04 19.66; H130 8.24 4.81 19.66; H131 10.54 7.51 20.85; H132 10.68 5.79 21.25; H133 9.09 6.58 21.27; H134 11.69 7.01 18.80"}, "run_times": ["search for the step's paths with the learned potential PET-MAD and D3(BJ) (134 atoms): 7,361 s on 16 vCPUs (AMD EPYC).", "first guesses at the step's saddles with the learned potential PET-MAD and D3(BJ) (134 atoms): 393 s on 16 vCPUs (Intel Xeon).", "searches for saddles and their ends with a learned potential, and not DFT, 3 runs (134 atoms): 46 to 365 s each on one shared H100.", "turning groups about their bonds, with no energies: 2 s on 4 vCPUs (AMD EPYC).", "relaxations with a learned potential, and not DFT, 2 runs (118 to 134 atoms): 49 to 72 s each on one shared H100.", "checks of the proposed structures with the learned potential PET-MAD and D3(BJ), 2 runs (134 atoms): 85 to 651 s each on 8 vCPUs (AMD EPYC, Intel Xeon).", "r²SCAN+rVV10 relaxation in our DFT code, with the learned potential PET-MAD choosing the steps, 10 runs (101 to 134 atoms): 33 to 93 s each on 16 vCPUs (AMD EPYC).", "r²SCAN+rVV10 single point in our DFT code, with a search for lower electronic states, 16 runs (101 to 134 atoms): 41 to 98 s each on 16 vCPUs (AMD EPYC, Intel Xeon).", "r²SCAN+rVV10 relaxation of a molecule in our DFT code, with the learned potential PET-MAD choosing the steps (33 atoms): 33 s on 16 vCPUs (AMD EPYC).", "r²SCAN+rVV10 single point of a molecule in our DFT code, with a search for lower electronic states (33 atoms): 30 s on 16 vCPUs (AMD EPYC).", "r²SCAN+rVV10 search for saddles and their ends in our DFT code, with the learned potential PET-MAD choosing the steps, 2 runs (134 atoms): 372 to 4,954 s each on 16 vCPUs (AMD EPYC, Intel Xeon).", "search for the lowest product with the learned potential PET-MAD and D3(BJ) (134 atoms): 726 s on 16 vCPUs (Intel Xeon).", "r²SCAN+rVV10 relaxation of a molecule in our DFT code, with the learned potential PET-MAD choosing the steps, 2 runs (16 atoms): 37 to 40 s each on 8 vCPUs (Intel Xeon).", "r²SCAN+rVV10 single point of a molecule in our DFT code, with a search for lower electronic states, 2 runs (16 atoms): 33 to 37 s each on 8 vCPUs (AMD EPYC).", "rev-vdW-DF2 single point in our DFT code, with a search for lower electronic states, 2 runs (101 to 118 atoms): 36 to 52 s each on 16 vCPUs (AMD EPYC).", "RPBE single point in our DFT code, with a search for lower electronic states, 2 runs (101 to 118 atoms): 19 to 40 s each on 16 vCPUs (AMD EPYC).", "HSE06-D3(BJ) single point in our DFT code, with a search for lower electronic states, 2 runs (101 to 118 atoms): 13 to 14 s each on one H200.", "ωB97M-V single point in our DFT code, with a search for lower electronic states, 2 runs (101 to 118 atoms): 27 to 35 s each on one H200.", "rev-vdW-DF2 single point of a molecule in our DFT code, with a search for lower electronic states (33 atoms): 26 s on 16 vCPUs (AMD EPYC).", "RPBE single point of a molecule in our DFT code, with a search for lower electronic states (33 atoms): 15 s on 16 vCPUs (AMD EPYC).", "HSE06-D3(BJ) single point of a molecule in our DFT code, with a search for lower electronic states (33 atoms): 10 s on one H200.", "ωB97M-V single point of a molecule in our DFT code, with a search for lower electronic states (33 atoms): 19 s on one H200.", "rev-vdW-DF2 single point of a molecule in our DFT code, with a search for lower electronic states (16 atoms): 27 s on 8 vCPUs (Intel Xeon).", "RPBE single point of a molecule in our DFT code, with a search for lower electronic states (16 atoms): 17 s on 8 vCPUs (Intel Xeon).", "HSE06-D3(BJ) single point of a molecule in our DFT code, with a search for lower electronic states (16 atoms): 32 s on 8 vCPUs (AMD EPYC).", "ωB97M-V single point of a molecule in our DFT code, with a search for lower electronic states (16 atoms): 79 s on 8 vCPUs (AMD EPYC).", "rev-vdW-DF2 single points on 7 structures in our DFT code, with a search for lower electronic states (134 atoms): 477 s on 16 vCPUs (AMD EPYC).", "RPBE single points on 7 structures in our DFT code, with a search for lower electronic states (134 atoms): 246 s on 16 vCPUs (AMD EPYC).", "HSE06-D3(BJ) single points on 7 structures in our DFT code, with a search for lower electronic states (134 atoms): 100 s on one H100.", "ωB97M-V single points on 7 structures in our DFT code, with a search for lower electronic states (134 atoms): 200 s on one H100.", "r²SCAN+rVV10 force constants by finite differences in our DFT code, 9 runs (33 to 134 atoms): 156 to 799 s each on 16 vCPUs (AMD EPYC, Intel Xeon).", "r²SCAN+rVV10 force constants by finite differences in our DFT code (16 atoms): 125 s on 8 vCPUs (Intel Xeon).", "single points of a molecule or a capped cluster in HSE06-D3(BJ), ωB97M-V, r²SCAN+rVV10, in a triple-zeta basis, in our DFT code, 10 runs (6 to 39 atoms): 7 to 75 s each on 8 vCPUs (AMD EPYC, Intel Xeon).", "CCSD(T) of a molecule or a capped cluster in a triple-zeta basis, with MP2 in a quadruple-zeta one, in our DFT code, 2 runs (6 to 16 atoms): 7 to 44 s each on 8 vCPUs (AMD EPYC).", "CCSD(T) of a molecule or a capped cluster in a triple-zeta basis, with MP2 in a quadruple-zeta one, in our DFT code, 7 runs (33 to 39 atoms): 232 to 623 s each on 32 vCPUs (AMD EPYC).", "CCSD(T) of a molecule or a capped cluster in a triple-zeta basis, with MP2 in a quadruple-zeta one, in our DFT code (23 atoms): 194 s on 16 vCPUs (AMD EPYC)."]}